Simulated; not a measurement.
{"formula": "SrTiAsO", "space_group": "P6_3mc", "property": "band gap", "method": {"name": "HSE06, without phonons or spin–orbit coupling", "program": "dft", "known_error": "In our tests on seven magnetic oxides of Ti or V, HSE06's gap was 0.9 to 2.2 eV wider than the measured one."}, "notes": ["The least direct gap is taken within one spin.", "HSE06's band edges were sought on its k-mesh, at points where the ground state's bands lie at or near their edges, and where its own levels pointed to a narrower gap. So a place that symmetry doesn't fix is usually taken from those bands, and is only rough.", "HSE06 can hold up moments and open a false gap in a compound that is really a metal, as many with one d electron or a mixed valence are.", "Coordinates of k are in the reciprocal axes of the conventional cell.", "The remaining notes are on the crystal's structure and ground state.", "r²SCAN can give a metal moments that are too large, or that the real one lacks, and can choose the wrong order."], "caution": "The crystal's structure or ground state is in some doubt; see the notes after the results.", "values": {"band_gap_eV": 0.56, "gap_type": "indirect", "valence_top_at": "Γ", "conduction_bottom_at": "near k = (0.35, 0.05, 0)", "least_direct_gap_eV": 1.14, "least_direct_gap_at": "Γ", "sizes_of_the_largest_moments_within_atomic_spheres_μB": {"Ti": 0.57}}, "structure": {"cell": {"a": 4.147, "c": 11.544}, "sites": [["Sr", "2b", "1/3", "2/3", 0], ["Ti", "2a", 0, 0, 0.2307], ["As", "2b", "1/3", "2/3", 0.3079], ["O", "2a", 0, 0, 0.0751]], "relaxed_in": "r²SCAN", "starting_structure": "a calculated one from the Alexandria database"}, "ground_state": {"method": "r²SCAN", "program": "dft", "energy_above_hull_meV_per_atom": 110, "band_gap_eV": 0.0, "magnetic_order": "ferromagnetic", "kind_of_order_is_decided_in_this_method": false}, "notes_on_the_results": {"notes": ["Both edges belong to the majority spin.", "The structure was relaxed as a metal's, since r²SCAN leaves it no gap.", "The remaining notes are on the crystal's structure and ground state.", "The magnetic order is undecided, since the lowest states are too close to rank with confidence.", "A distortion to a lower symmetry shifts atoms by up to 0.01 Å, which is averaged out in the structure that is given.", "The ground state's bands, in r²SCAN, touch or overlap only slightly, and that functional can close a real gap."]}, "run_times": {"this_property": ["HSE06 single point with band energies, 3 runs (8 atoms, 96 k-points, spin-polarised): from 82 s to 1.8 min (both of those: bands at 5 k-points) on 16 vCPUs (AMD EPYC), summing to 4.7 min.", "PBEsol+U single point, 2 runs (8 atoms, 16 k-points, spin-polarised): 11 to 14 s each on 4 vCPUs (Intel Xeon).", "PBEsol+U search for the lowest filling of the orbitals (8 atoms, 16 k-points, spin-polarised, light settings): 1.9 min on 4 vCPUs (Intel Xeon).", "Together these used 85 vCPU-minutes."]}}